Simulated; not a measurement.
{"fragment": "Al(CH3)Cl", "formula": "AlCH3Cl", "face": "Ni₂Al₃(10-11)", "about": "Part of a network of reactions for the thermal atomic layer deposition of Ni2Al3 on itself. The slab was cut from the crystal at rev-vdW-DF2's lattice (a = 4.023, c = 4.895 Å), and is 8.5 Å thick, with its lowest 56% of atoms held and Al outermost. In rev-vdW-DF2 it had the lowest surface energy of 27 endings of 9 low-index faces that aren't polar, each in its smallest cell, at chemical potentials midway between those of the film's equilibria with its two neighbouring solids. In rev-vdW-DF2's tests of this slab with Cl, CO and an adatom, a finer k-mesh than the energies' moved an energy of adsorption by up to 0.01 eV (0.9%), a wider cell (where the site was the same) by 0.01 eV (0.9%), and more held layers by 0.04 eV (2.9%), where the percentages are of those energies' mean size.", "method": "Plane-wave PAW DFT. rev-vdW-DF2 made the structures and vibrations, from starts that learned potentials proposed, and r²SCAN+rVV10, optB88-vdW and RPBE are single points on those structures. optB88-vdW is close kin to rev-vdW-DF2, so their agreement shows little, and RPBE has no dispersion, so it binds large fragments too weakly. A star marks what is adsorbed. Each fragment is alone in its cell on a clean face, where a film that grows is crowded and rough. Energies are electronic, with no zero-point energy unless they say so. The slab is Al60Ni30, with its lowest 50 atoms held, in a cell of 1.21 nm² by 27.5 Å, with a dipole correction. Its k-mesh is 2×2 shifted for structures and 3×3 for energies, which are extrapolated from a Gaussian smearing of 0.2 eV. Each energy had a search for lower electronic states. rev-vdW-DF2's also tested for a magnet, and the other methods have spin only where it found one. Free molecules and solids were relaxed in rev-vdW-DF2 too, in cells and meshes of their own, and each method has one cutoff for them and the slab. Atoms count as bonded within 1.22 times the sum of their covalent radii plus 0.1 Å, and hollows of different stacking aren't told apart. Wavenumbers are with the slab held still, so by the reduced mass the stretch of a bond to one of its atoms is too low, by up to about half where that atom is much the lighter.", "search": "The learned potential PET-MAD relaxed 112 starts, which were made by docking it at random sites. It then tried 64 changes to the lowest. Another learned potential relaxed 144 more starts. DFT relaxed 5 of the proposed structures.", "known_errors": ["Against 9 binding energies of H, O and small molecules on Ru, Rh and Ir, derived from measurements, the mean absolute error was 0.33 eV (29% of the mean size) in rev-vdW-DF2, 0.49 (43%) in r²SCAN+rVV10, 0.33 (29%) in optB88-vdW and 0.29 (25%) in RPBE. In rev-vdW-DF2, all of them were too strong. RPBE's error is mostly that of NH₃ and two alkanes, which it binds too weakly or not at all. In rev-vdW-DF2, 7 differences between them of over 0.2 eV (0.61 on average) were 25% off, and 100% had the right sign. So rev-vdW-DF2 missed our pass mark (0.2 eV and 25%, with differences under 50% off and 85% right in sign). Trends between faces are barely tested. No measured case had a halogen, a precursor or a large ligand, or was on Mo or a compound.", "In all 26 whole reactions that were checked against tabulated enthalpies (of metal halides, carbonyls and RuO₄), all four methods put the way from the gaseous precursor to the film too far uphill, by a mean 1.6 to 1.9 eV a molecule (47% to 57% of the mean size). Their spread doesn't show this error, and how it's shared among the steps is unknown.", "A random 75 early fragments were searched again, about three times as hard and from another seed. In rev-vdW-DF2 that found a state over 0.1 eV lower (3% of a mean formation energy) in 6 of them, by at most 0.8 eV. The larger ones among them had had about 50 to 65 starts on PET-MAD, where later ones have 112."], "first_starts_that_became_something_else_on_PET-MAD": {"AlCl* + CH3*": 6, "Al(CH3)* + Cl*": 2}, "formation_energy_eV": {"reaction": "Al(solid) + CH4(g) + HCl(g) → Al(CH3)Cl* + H2(g)", "rev-vdW-DF2": -1.64, "r²SCAN+rVV10": -1.63, "optB88-vdW": -1.86, "RPBE": -1.14, "range": "0.72 eV, 46% of their mean size (0.23 eV without RPBE)", "signs": "agree"}, "in_rev-vdW-DF2": {"bonded": "Al to 2 Al; Cl to 1 Al", "bonds_to_the_slab_Å": {"Al1–Al(s)": [2.56, 2.68], "Cl6–Al(s)": [2.37]}, "own_bonds_Å": {"Al1–C2": 1.97, "C2–H3": 1.1, "C2–H4": 1.1, "C2–H5": 1.1, "Al1–Cl6": 2.39}, "bader_charge_e": "not given, as its basins were doubtful", "work_function_eV": {"clean": 3.87, "with_it": 4.11}, "largest_move_of_a_slab_atom_Å": 0.3, "poses_and_their_eV_above_it_on_the_structures_mesh": [["Al to 4 Al; Cl to 1 Al", -0.04], ["Al to 2 Al; Cl to 1 Al", 0.0], ["Al to 4 Al; Cl to 1 Al", 0.1], ["Al to 2 Al; Cl to 1 Al", 0.16], ["Al to 4 Al; C to 1 Al", 0.41]], "structure_Å": "Al1 0.00 0.00 2.29; C2 0.15 0.62 4.15; H3 0.20 1.71 4.19; H4 1.06 0.22 4.62; H5 -0.72 0.29 4.74; Cl6 -0.24 -2.37 2.46; Al(s) 1.38 0.74 0.12; Al(s) -1.35 0.20 0.12; Al(s) -0.66 -2.71 0.15"}, "run_times": ["a search for a fragment's poses with the learned potential PET-MAD (96 atoms): 522 s on 16 vCPUs (AMD EPYC).", "relaxations with a learned potential, and not DFT (96 atoms): 19 s on one shared H100.", "rev-vdW-DF2 relaxation of a slab, 6 runs (90 to 96 atoms): 31 to 199 s each on 16 vCPUs (AMD EPYC, Intel Xeon).", "rev-vdW-DF2 single point on a slab, with a search for lower electronic states, 4 runs (90 to 96 atoms): 22 to 587 s each on 16 vCPUs (AMD EPYC, Intel Xeon).", "r²SCAN+rVV10 single point on a slab, with a search for lower electronic states, 2 runs (90 to 96 atoms): 209 to 335 s each on 16 vCPUs (Intel Xeon).", "optB88-vdW single point on a slab, with a search for lower electronic states, 2 runs (90 to 96 atoms): 118 to 123 s each on 16 vCPUs (Intel Xeon).", "RPBE single point on a slab, with a search for lower electronic states, 2 runs (90 to 96 atoms): 90 to 205 s each on 16 vCPUs (Intel Xeon).", "rev-vdW-DF2 force constants of an adsorbate by finite differences in the DFT code (96 atoms): 569 s on 16 vCPUs (AMD EPYC)."]}